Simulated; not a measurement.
{"formula": "C7H10N2", "space_group": "P2_1/c", "property": "point defect", "of": {"defect": "C vacancy", "site": ["C", "4e", 0.2391, 0.6629, 0.5196]}, "method": {"name": "r²SCAN+rVV10 supercell at one k-point, searched from several starting structures in PBEsol, corrected for its size, and set against HSE06's band edges", "program": "VASP 6.6.1, with our DFT code for the band edges and the permittivity, and pydefect 0.10.1 for the correction"}, "notes": ["The remaining notes are on the crystal's structure and ground state.", "In a crystal of molecules, the gap in r²SCAN+rVV10 was typically 35 to 45% narrower than by G₀W₀ in our tests."], "caution": "Some of these results are doubtful; see the notes after them.", "structure": {"cell": {"a": 11.506, "b": 7.467, "c": 7.603, "beta": 89.79}, "sites": [["C", "4e", 0.0984, 0.1721, 0.3302], ["C", "4e", 0.1572, 0.5563, 0.6036], ["C", "4e", 0.1883, 0.0594, 0.2398], ["C", "4e", 0.2391, 0.6629, 0.5196], ["C", "4e", 0.3046, 0.0664, 0.2939], ["C", "4e", 0.3546, 0.6537, 0.5717], ["C", "4e", 0.3886, 0.5401, 0.7077], ["H", "4e", 0.0128, 0.1514, 0.2725], ["H", "4e", 0.0668, 0.5631, 0.5649], ["H", "4e", 0.0918, 0.1404, 0.4708], ["H", "4e", 0.1188, 0.1848, 0.8219], ["H", "4e", 0.2141, 0.7507, 0.4128], ["H", "4e", 0.2768, 0.2417, 0.4961], ["H", "4e", 0.42, 0.7313, 0.5022], ["H", "4e", 0.4022, 0.1302, 0.5095], ["H", "4e", 0.4397, 0.0987, 0.8167], ["H", "4e", 0.4671, 0.5905, 0.208], ["N", "4e", 0.3414, 0.1824, 0.4266], ["N", "4e", 0.504, 0.5351, 0.7665]], "relaxed_in": "r²SCAN+rVV10", "starting_structure": "a measured one from the Crystallography Open Database"}, "values": {"host_band_gap_eV": 4.3, "stable_charges": [1, 0], "further_charges_may_be_stable": true, "transition_levels": [{"charges": "+1/0", "above_valence_band_eV": 0.35, "below_conduction_band_eV": 3.95}], "formation_energy_with_fermi_level_at_valence_band_top_eV": {"+1": 0.35, "0": 0.7}, "formation_energy_with_fermi_level_in_mid_gap_eV": 0.7, "growth_for_these_energies": {"chemical_potentials_from_elements_at_0_K_eV": {"C": 0.0}, "in_equilibrium_with": ["the phases into which the crystal would decompose, in its place", "elemental C", "solid CH₄ from the Materials Project", "solid NH₃ from the Materials Project"]}, "unpaired_electrons": {"+1": 1, "0": 0}, "capture_of_a_carrier": {"charge_before": 1, "captures": "electron", "zero_phonon_line_eV": 3.95, "relaxation_energy_eV": 0.79, "mean_phonon_energy_meV": null, "huang_rhys_factor": null, "classical_barrier_to_nonradiative_capture_eV": null, "emission_peak_if_radiative_eV": 3.16, "emission_width_at_300_K_eV": 0.74}}, "ground_state": {"method": "r²SCAN+rVV10", "program": "our DFT code", "energy_above_hull_meV_per_atom": 105, "magnetic_order": "none"}, "notes_on_the_results": {"notes": ["From another starting structure this defect rearranged the whole cell, so a lower form exists, its energies are upper limits, and its levels may be wrong.", "Charges from +2 to −2 were calculated, in a supercell of 152 atoms whose images lie 10.7 Å apart. There, at one mean-value k-point, away from Γ, VASP relaxed 15 defect structures with PBEsol, and then, with r²SCAN+rVV10, the best at each charge that the defect held. A relaxation stops, often at its first step in the second functional, once it is predicted to gain under 4 meV more in the first or 8 meV in the second, and that gain is counted. One that runs out of steps may have up to 50 meV left. The size correction (after Kumagai and Oba) uses a static permittivity of 2.9 to 3.8 by axis. Of two sites it is on the one that is lowest at a charge of 0, by 0.28 eV in PBEsol. Its other charges were started only there, and on another site its levels may differ. Of the seven sites that C has, only three were calculated.", "Aligned by the mean electrostatic potential, HSE06's valence-band top lies 0.40 eV below r²SCAN+rVV10's, and its conduction-band bottom 0.37 eV above r²SCAN+rVV10's, whose gap is 3.53 eV with the supercell's settings. Unless it is said below, a deep level stays put while those edges move, so its depth changes by that edge's shift.", "At a charge of 0, one H atom nearby moves 1.6 Å, and then has 1 C at 1.10 Å, while one other H atom moves 1.5 Å, and 3 atoms have between them formed 1 C–H bond of 1.10 Å and 1 C–C bond of 1.50 Å. At a charge of +1, with one unpaired electron and 91% of the atoms' spin on four C and two N, one H atom nearby moves 2.1 Å, into the empty site, and then has 1 C at 1.10 Å, while one other H atom moves 1.1 Å towards the site, and 3 atoms have between them formed 1 C–H bond of 1.10 Å and 1 C–C bond of 1.50 Å. At a charge of −2, one H atom nearby moves 2.2 Å away from the site, and then has 1 H at 0.76 Å, while 2 other H atoms move 1.1 to 1.3 Å towards the site, and 4 atoms have between them formed 1 H–H bond of 0.76 Å and 1 C–C bond of 1.42 Å.", "By these energies the crystal can't form from H₂ and N₂ at 1000 K and 1 bar (−0.71 eV for H and −1.03 eV for N), so, of the growths that its competing phases allow, the one that needs the least of those gases is taken, whether or not it is the best. These energies put the crystal 105 meV per atom above its competing phases of other formulas, so it is taken as level with them, which narrows the chemical potentials' range or fixes them.", "At a charge of +1 the defect can capture an electron from the conduction-band bottom, which frees 3.95 eV. The atoms then rearrange, by 4.2 amu^½ Å in mass-weighted distance, and give 0.79 eV to phonons, so the emission peaks at 3.16 eV. Of that relaxation, 0.09 eV is the correction for the cell's size, mostly for the ions' polarisation beyond it. The motion and its forces are only those within the cell. An atom moves by 1.5 Å or more, so that distance is too long if a like site lies nearer. By the forces that set off that motion, the phonons' mean energy is 124 meV, and so the Huang–Rhys factor is 6.4. That makes the band 0.73 eV wide at half its height in the cold, and 0.74 eV at 300 K. The two states' parabolas cross 3.2 eV up, which is the classical barrier to capture without light. Any error in HSE06's gap passes into these energies. One pair of parabolas doesn't describe so long a move, so the phonons' energy, the Huang–Rhys factor and the barrier can't be trusted. The electron is taken from its band's edge, though by this method it first traps itself in this crystal, by perhaps 0.20 eV, which would lower the zero-phonon line by as much. In our tests in GaN, this method's emission peaks were 0.15 to 0.9 eV too low.", "It didn't settle on every site, so a lower one may have been missed.", "At a charge of −2, but for the move of the conduction-band bottom to HSE06's, electrons are bound hardly more deeply than in the perfect crystal, if at all, and may lie on the host. So that charge isn't counted. Whether a charge more negative than 0 is stable isn't known, since that turns on an energy that this method can't give.", "These numbers aren't settled, and are only for information. With the Fermi level at the valence-band top, the formation energy came out at 5.84 eV at a charge of −1 and 9.12 eV at −2. Counted from the valence-band top, the runs put the level (0/−2) at 4.21 eV.", "With the Fermi level at the valence-band top, the formation energy is 1.93 eV at a charge of +2. By these runs that charge is never stable, and in a larger cell the defect may not keep it.", "No growth is in equilibrium with so unstable a crystal. Its own atoms' chemical potentials are on average 0.10 eV higher than those that are used, and one element's may be many times that, which would shift the formation energies, but not the levels.", "The level (+1/0) lies inside r²SCAN's own valence band, and would leave the gap if it moved with that edge to HSE06's. By this method, the last hole at a charge of +1 is bound hardly more deeply, if at all, than one that traps itself in the perfect crystal, which gains 0.33 eV with its self-interaction avoided. So it may belong or pass to the host, and that charge may not be stable. Only the nearest neighbours are listed, so longer bonds may be left out. HSE06 often makes so wide a gap too narrow, by a few tenths of an eV or, in the widest, by over 2 eV, so levels may lie further from one edge or both than is given, and one just inside the true gap may be missed. The edges' error also passes into the formation energies of charged states, and of those with a shallow or localised carrier.", "The remaining notes are on the crystal's structure and ground state.", "Its volume ends 8% smaller than in the measured structure from which it began. The calculation leaves out thermal and zero-point expansion."], "on_the_method": {"known_error": "This sort of defect wasn't checked systematically, but donors' levels deeper than 0.1 eV were 0.4 eV from measured ones on average, and anion vacancies' 0.6 eV; formation energies were 0.5 eV off for Schottky and Frenkel pairs, nearly all in halides, and a like calculation of neutral oxygen vacancies was 0.8 eV off."}}, "run_times": {"this_property": ["Our DFT code, r²SCAN single point, 2 runs (76 atoms): 11 s (18 k-points) and 16 s (75 k-points) on 16 vCPUs.", "Our DFT code, r²SCAN single point with band energies, 3 runs (76 atoms): from 22 s (32 k-points, bands at 4 k-points) to 40 s (18 k-points, bands at 67 k-points) on 16 vCPUs (Intel Xeon), summing to 86 s.", "Our DFT code, HSE06 single point with band energies (76 atoms, 8 k-points, bands at 2 k-points): 3.9 min on 16 vCPUs (Intel Xeon).", "Our DFT code, r²SCAN DFPT Γ-point phonons, permittivity and Born charges with their ground state (76 atoms, 18 k-points, further k-points of its own for the field's response): 2.0 min on 16 vCPUs (AMD EPYC).", "pydefect, finite-size charge corrections, 16 runs: 2 to 3 s each on 4 vCPUs (Intel Xeon), summing to 33 s.", "Its runs, timed or not, include those on the perfect crystal, and any on an element, but not those behind its hull of competing phases."]}}